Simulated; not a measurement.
{"formula": "ErRh3Si2", "space_group": "Imma", "property": "surface energy and work function", "of": {"face": "(1 1 0)", "terminations": ["half a plane of Si, with Rh at 0.45 Å beneath it as cut", "half a plane of Si, with Rh at 0.77 Å beneath it as cut"]}, "method": {"name": "r²SCAN on a slab", "program": "our DFT code", "known_error": "In our r²SCAN tests, work functions were 0.2 eV too low on average and up to 0.7 (37 faces of 16 crystals), and five elements' mean surface energies within 21% of measurement; compounds' are untested."}, "notes": ["The surface stress is rough: in our test on one face of a metal, it went from 0.8 to 1.9 N/m with the mesh and the thickness.", "The cut leaves half of one plane on each side, and a face that ends in a whole plane can have very different values.", "The cut breaks 18.3 Er–Rh (3.03 to 3.54 Å), 18.3 Rh–Si (2.39 to 2.44 Å), 9.2 Rh–Rh (2.76 to 3.05 Å), 7.6 Er–Si (3.17 to 3.24 Å), 3.1 Er–Er (3.60 Å) and 1.5 Si–Si (2.59 Å) bonds per nm², for the two new faces together.", "The slab's two sides differ, so its energy and stress are their means, and any pair of numbers is in the order of the terminations.", "The slab is bare and stoichiometric. A learned potential (PET-OMat) chose its cut and starting positions, from which r²SCAN relaxed it, with its middle held. A reconstruction may have been missed, and no other thickness was tried.", "The remaining notes are on the crystal's structure and ground state.", "Er is calculated as trivalent, with its 4f electrons held in the core, so their moment and levels are left out. Its PAW file is pslibrary's, regenerated with an added f projector that was set by agreement with VASP."], "caution": "The crystal's structure or ground state is in some doubt; see the notes after the results.", "values": {"mean_surface_energy_J_per_m2": 2.21, "work_function_eV": [4.72, 4.16], "mean_tensile_surface_stress_averaged_over_directions_N_per_m": 1.2, "outer_atoms_move_out_from_slab_middle_A": [{"Si": -0.04}, {"Si": -0.03}]}, "structure": {"cell": {"a": 7.124, "b": 9.522, "c": 5.503}, "sites": [["Er", "4e", 0, 0.25, 0.7006], ["Rh", "4c", 0.25, 0.25, 0.25], ["Rh", "8f", 0.2861, 0, 0], ["Si", "8h", 0, 0.078, 0.193]], "relaxed_in": "r²SCAN", "starting_structure": "a calculated one from the Materials Project", "slab": {"atoms": 48, "thickness_A": 11.4, "surface_cell": {"a": 5.5, "b": 11.89, "gamma": 90.0}}}, "ground_state": {"method": "r²SCAN", "program": "our DFT code", "energy_above_hull_meV_per_atom": 0, "magnetic_order_without_4f_moments": "none"}, "notes_on_the_results": {"notes": ["Another cut of this face gives 2.22 J/m², as the mean of its two sides.", "Another cut of this face gives 2.19 J/m².", "The remaining notes are on the crystal's structure and ground state.", "Learned potentials relaxed some other structures of this formula and put them higher, and DFT didn't calculate them, so one may still be lower."]}, "run_times": {"this_property": ["The learned potential PET-OMat, first guess at the structure, which DFT may not use (12 atoms): 11 s on 4 vCPUs (Intel Xeon).", "The learned potential PET-OMat, screening and relaxations of candidate slabs, 3 runs (at most 112 atoms): from 54 s (1 face) to 4.2 min (12 faces) on 16 vCPUs (Intel Xeon), summing to 6.1 min.", "Our DFT code, r²SCAN relaxation in a fixed cell, 7 runs (cell with vacuum): from 61 s (36 atoms, 36 k-points, 6 steps) to 3.5 min (48 atoms, 28 k-points, 8 steps) on 16 vCPUs (AMD EPYC), summing to 13 min.", "Our DFT code, r²SCAN single point, 14 runs: from 21 s (12 atoms, 1,215 k-points) to 3.1 min (72 atoms, 45 k-points, cell with vacuum) on 16 vCPUs, summing to 19 min.", "Together these used 10 vCPU-hours.", "These runs were for 7 cuts of its faces together."]}}